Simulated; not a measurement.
{"formula": "ReTeS", "space_group": "F-43m", "property": "band gap under pressure", "method": {"name": "r²SCAN, from cells of slightly less and more volume with the shape and atoms relaxed, at 0 K", "program": "dft", "known_error": "In our tests of r²SCAN on nine mostly stiff crystals without moments, the gap's dE/d ln V was on average 1.0 eV from the measured one and its dE/dP 7 meV per GPa, though a soft crystal's error per GPa can be many times that."}, "notes": ["The remaining notes are on the crystal's structure and ground state.", "With spin–orbit coupling a gap in r²SCAN is usually too narrow, so it needn't be nearer the real one than the gap without."], "caution": "Some of these results are doubtful; see the notes after them.", "values": {"gap_slope_with_pressure_meV_per_GPa": 24.5, "gap_slope_with_log_volume_eV": -1.97, "least_direct_gap_slope_with_log_volume_eV": -0.3, "hydrostatic_bulk_modulus_GPa": 80.3}, "structure": {"cell": {"a": 10.136}, "sites": [["Re", "16e", 0.0973, 0.0973, 0.0973], ["Te", "16e", 0.3723, 0.3723, 0.3723], ["S", "16e", 0.8716, 0.8716, 0.8716]], "relaxed_in": "r²SCAN", "starting_structure": "a measured one from the Crystallography Open Database"}, "ground_state": {"method": "r²SCAN", "program": "dft", "energy_above_hull_meV_per_atom": 0, "band_gap_eV": 0.24, "band_gap_with_spin_orbit_eV": 0.12, "magnetic_order": "none"}, "notes_on_the_results": {"notes": ["With 1% less and more volume (steps of 0.01 in ln V), and the shape and atoms relaxed, the pressure changes by +0.82 and −0.78 GPa, which is a bulk modulus of 80.3 GPa.", "The r²SCAN gap changes by +20 meV when squeezed and by −20 meV when stretched, so dE/d ln V is −1.97 eV and dE/dP is 24.5 meV per GPa.", "The least direct gap changes by +3 meV when squeezed and by −3 meV when stretched, so its dE/d ln V is −0.30 eV and its dE/dP is 3.8 meV per GPa.", "A slope of under 1 eV in the volume is within the method's error, so even its sign is unsure.", "Spin–orbit coupling more than halves the gap in r²SCAN, so these values, which leave it out, may be far off.", "The remaining notes are on the crystal's structure and ground state.", "In r²SCAN, a gap as narrow as this crystal's is often half the real one, or less."]}, "run_times": {"this_property": ["r²SCAN relaxation in a fixed cell, 3 runs (12 atoms, 6×6×6 k-mesh): from 11 s (3 steps) to 16 s (4 steps) on 16 vCPUs (AMD EPYC), summing to 38 s.", "r²SCAN single point with band energies, 3 runs (12 atoms, 5×5×5 k-mesh, bands at 32 k-points): 17 to 21 s each on 4 vCPUs (AMD EPYC), summing to 56 s.", "Together these used 14 vCPU-minutes."]}}